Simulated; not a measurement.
{"formula": "BaReN3", "space_group": "C2/c", "property": "effective masses", "method": {"name": "r²SCAN without spin–orbit coupling or phonons, as the bare bands' conductivity masses, averaged over each edge's carriers at 300 K", "program": "The DFT code and BoltzTraP2 26.3.1", "known_error": "We have no test on bands as narrow as its holes', whose masses depend strongly on the functional, and whose real carriers often hop as small polarons, while in our tests the electrons' masses of 12 semiconductors were 8% off HSE06's."}, "notes": ["A carrier's mass is the harmonic mean over directions.", "The distance to the next band is the least at one k-point, among the states within 0.1 eV of the edge.", "Spin–orbit coupling on its heavy atoms can change the masses markedly.", "Coordinates of k are in the reciprocal axes of the conventional cell.", "The remaining notes are on the crystal's structure and ground state.", "The gap in r²SCAN is typically 20 to 30% too narrow, by our tests."], "values": {"electron_mass_mₑ": 2.8, "electron_masses_by_direction_mₑ": {"at 5° from c": 1.6, "along b": 3.8, "at 5° from the normal to the bc plane": 5.9}, "electron_density_of_states_mass_mₑ": 2.6, "effective_density_of_conduction_states_at_300_K_per_cm3": 1.1e+20, "conduction_bottom_at": "Γ", "distance_to_the_next_conduction_band_eV": 0.09, "hole_mass_mₑ": 5.3, "hole_masses_by_direction_mₑ": {"along b": 3.9, "at 8° from a": 4.7, "at 8° from the normal to the ab plane": 11}, "hole_density_of_states_mass_mₑ": 6.2, "effective_density_of_valence_states_at_300_K_per_cm3": 3.9e+20, "valence_top_at": "zone-boundary point k = (0, 1, 0)", "distance_to_the_next_valence_band_eV": 0.0}, "structure": {"cell": {"a": 11.133, "b": 11.326, "c": 6.121, "beta": 102.34}, "sites": [["Ba", "4e", 0, 0.0996, 0.25], ["Ba", "4e", 0, 0.6732, 0.25], ["Re", "8f", 0.2127, 0.4172, 0.261], ["N", "8f", 0.128, 0.1071, 0.6798], ["N", "8f", 0.1381, 0.2849, 0.1819], ["N", "8f", 0.1615, 0.4805, 0.5149]], "relaxed_in": "r²SCAN", "starting_structure": "a calculated one from the Materials Project"}, "ground_state": {"method": "r²SCAN", "program": "dft", "energy_above_hull_meV_per_atom": 20, "magnetic_order": "none"}, "notes_on_the_results": {"notes": ["The remaining notes are on the crystal's structure and ground state.", "The crystal lies 20 meV per atom above another structure of this formula, one from our own calculations in space group Pbcm."]}, "run_times": {"this_property": ["r²SCAN single point with band energies, 5 runs (20 atoms, 24 k-points): from 8 s (bands at 47 k-points) to 22 s (bands at 320 k-points) on 16 vCPUs, summing to 84 s.", "BoltzTraP2, band interpolation and Boltzmann transport (20 atoms, 9 bands, 557 irreducible k-points): 7 s on 4 vCPUs (AMD EPYC).", "Together these used 23 vCPU-minutes."]}}